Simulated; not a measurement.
{"formula": "Zr3Bi", "space_group": "P4/mmm", "property": "relaxed structure and formation energy", "method": {"name": "r²SCAN", "program": "dft", "known_error": "On compounds other than oxides and halides in our tests, it missed measured formation enthalpies by 0.06 eV per atom and volumes by 1.6% on average. Its competing phases and elements may have used any of our builds. Put on one zero, their energies agreed within 0.13 meV per atom in nine of ten, but about one magnetic run in fifty ended in another state."}, "notes": ["A learned potential took the relaxation's first steps, and DFT finished it. No distortion of lower symmetry was looked for, except any that an order of spins or orbitals brings, so the crystal may be unstable against one.", "The hull is built from a list of measured and predicted phases of these elements, in the same method. Most of those were relaxed by a learned potential and then loosely by DFT, which in a few left the potential's cell as it was.", "In our tests the cohesive energies of 22 transition metals missed by 0.4 eV per atom on average, and a compound carries its elements' errors in proportion.", "Without spin–orbit coupling, which lowers free atoms of Tl, Pb, Bi and Po, the cohesive energy is too high.", "The states at the Fermi level are averaged over about 0.1 eV.", "A label such as Zr1 counts that element's sites, in the structure's order.", "The formation energy is relative to ω-Zr (lower in r²SCAN than its usual form) and rhombohedral Bi."], "caution": "Some of these results are doubtful; see the notes after them.", "structure": {"cell": {"a": 4.632, "c": 4.29}, "sites": [["Zr", "1a", 0, 0, 0], ["Zr", "2e", 0, 0.5, 0.5], ["Bi", "1c", 0.5, 0.5, 0]], "relaxed_in": "r²SCAN", "before_relaxation": {"source": "a calculated one from the Alexandria database", "space_group": "P4/mmm", "cell": {"a": 4.738, "c": 4.113}, "sites": [["Zr", "1a", 0, 0, 0], ["Zr", "2e", 0, 0.5, 0.5], ["Bi", "1c", 0.5, 0.5, 0]]}}, "values": {"formation_energy_eV_per_atom": -0.248, "energy_above_hull_meV_per_atom": 76, "cohesive_energy_eV_per_atom": 5.09, "band_gap_eV": 0.0, "states_at_fermi_level_per_eV_per_atom": 0.96, "unenhanced_sommerfeld_coefficient_mJ_per_K2_per_mol_of_atoms": 2.27, "density_g_per_cm3": 8.71, "volume_Å3_per_atom": 23.01, "magnetic_order": "antiferromagnetic", "kind_of_order_is_decided_in_this_method": false, "net_moment_μB_per_formula_unit": 0.0, "formation_energy_with_spin_orbit_eV_per_atom": -0.215, "band_gap_with_spin_orbit_eV": 0.0, "states_at_fermi_level_with_spin_orbit_per_eV_per_atom": 0.96, "dimensions_of_bonding": 3, "is_polar": false, "nearest_neighbours_Å": {"Zr–Bi": 3.16, "Zr–Zr": 3.16}, "neighbours": {"Zr1": "8 Zr at 3.16 Å and 4 Bi at 3.27 Å [cuboctahedron]", "Zr2": "8 Zr (4 at 3.16 and 4 at 3.27 Å) and 4 Bi at 3.16 Å [cuboctahedron]", "Bi": "12 Zr (8 at 3.16 and 4 at 3.27 Å) [cuboctahedron]"}, "lowest_mixture_of_other_formulas": [{"formula": "Zr2Bi", "space_group": "I4/mmm", "share_of_atoms": 0.75, "formation_energy_eV_per_atom": -0.416, "structure_is_by_analogy": true}, {"formula": "Zr", "share_of_atoms": 0.25}], "energy_above_that_mixture_meV_per_atom": 64}, "measured": ["Measured on Zr3Bi (phase not stated): band gap 0 eV (a metal, no gap)."], "notes_on_the_results": {"notes": ["The values with spin–orbit coupling rest on a further run, with no atom moved and the spins started along c. All the others leave it out. In our tests on four compounds of Pb, formation energies lay 0.12 eV per atom below measured enthalpies on average without the coupling, and 0.03 below with it. The coupling's change in the states at the Fermi level is only rough, above all near a band's edge, since its tetrahedra aren't corrected for the bands' curvature.", "The crystal lies 76 meV per atom above another structure of this formula, one from the Materials Project in space group I-4. That structure has a formation energy of −0.324 eV per atom and 24.2 Å³ per atom, and is listed with 16 atoms in its primitive cell. On its own mesh of k-points, that structure's gap is zero in r²SCAN.", "The magnetic order is undecided, since the lowest states are too close to rank with confidence. DFT often gives a metal weak moments that the real one lacks, so this one's may not be real."]}, "run_times": {"relaxation_and_ground_state": ["The learned potential PET-MAD, first guess at the structure, which DFT may not use (4 atoms): 13 s on 4 vCPUs (Intel Xeon).", "r²SCAN single point, 9 runs: from 7 s (4 atoms, 96 k-points, spin-polarised) to 51 s (8 atoms, 180 k-points, spin-polarised, light settings) on 4 vCPUs (Intel Xeon), summing to 3.1 min.", "r²SCAN single point (8 atoms, 1,078 k-points, spin-polarised): 26 s on 16 vCPUs (Intel Xeon).", "r²SCAN relaxation (4 atoms, 384 k-points, spin-polarised, 4 steps): 20 s on 4 vCPUs (Intel Xeon).", "r²SCAN relaxation, 2 runs (spin-polarised): 15 s (4 atoms, 2,156 k-points, 4 steps) and 18 s (8 atoms, 192 k-points, 5 steps) on 16 vCPUs (Intel Xeon).", "r²SCAN single point with band energies (8 atoms, 1,078 k-points, bands at 138 k-points, spin-polarised): 29 s on 16 vCPUs (Intel Xeon).", "r²SCAN single point with density of states (8 atoms, 175 k-points, 1,400-point k-mesh for the density of states, spin-polarised): 12 s on 16 vCPUs (Intel Xeon).", "r²SCAN+SOC single point with density of states (8 atoms, 175 k-points, 1,400-point k-mesh for the density of states): 27 s on 16 vCPUs (Intel Xeon).", "Together these used 48 vCPU-minutes."]}}